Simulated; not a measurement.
{"formula": "BaLa2In2O7", "space_group": "P4_2/mnm", "property": "point defect", "of": {"defect": "La on Ba's site"}, "method": {"name": "r²SCAN supercell at one k-point, searched from several starting structures in PBEsol, relaxed in VASP, given its energies by single points in our DFT code, corrected for its size, and set against HSE06's band edges", "program": "VASP 6.6.1 for the supercells' structures, with our DFT code for their energies, our DFT code for the band edges and the permittivity, and pydefect 0.10.1 for the correction", "known_error": "This sort of defect wasn't checked systematically, but donors' levels deeper than 0.1 eV were 0.4 eV from measured ones on average, and anion vacancies' 0.6 eV; formation energies were 0.5 eV off for Schottky and Frenkel pairs, nearly all in halides, and a like calculation of neutral oxygen vacancies was 0.8 eV off. All those tests but the oxygen vacancies' had VASP's energies for the supercells, and not our DFT code's. The cells weren't relaxed again in our DFT code, which would usually change the energies only slightly."}, "notes": ["Charges from +1 to −1 were calculated, in a supercell of 96 atoms whose images lie 8.4 Å apart. There, at one mean-value k-point, away from Γ, VASP relaxed eleven defect structures with PBEsol, and then, with r²SCAN, the best at each charge that the defect held. A relaxation stops, often at its first step in the second functional, once it is predicted to gain under 4 meV more in the first or 8 meV in the second, and that gain is counted. One that runs out of steps may have up to 50 meV left. The size correction (after Kumagai and Oba) uses a static permittivity of 22.", "Where La has a partly filled d or f shell, its levels are less sure, since r²SCAN misplaces such a shell.", "The remaining notes are on the crystal's structure and ground state.", "The gap in r²SCAN is typically 20 to 30% too narrow, by our tests."], "caution": "Some of these results are doubtful; see the notes after them.", "structure": {"cell": {"a": 5.942, "c": 20.798}, "sites": [["Ba", "4f", 0.2421, 0.2421, 0], ["La", "8j", 0.2257, 0.2257, 0.1846], ["In", "8j", 0.2424, 0.2424, 0.3989], ["O", "4e", 0, 0, 0.0914], ["O", "4e", 0, 0, 0.3679], ["O", "4g", 0.2969, 0.7031, 0], ["O", "8h", 0, 0.5, 0.1131], ["O", "8j", 0.3136, 0.3136, 0.29]], "relaxed_in": "r²SCAN", "starting_structure": "a measured one from the Crystallography Open Database"}, "values": {"host_band_gap_eV": 4.08, "stable_charges": [1, 0], "transition_levels": [{"charges": "+1/0", "above_valence_band_eV": 4.07, "below_conduction_band_eV": 0.01, "kind": "shallow donor"}], "formation_energy_with_fermi_level_at_valence_band_top_eV": {"+1": -1.9, "0": 2.17}, "formation_energy_with_fermi_level_in_mid_gap_eV": 0.14, "growth_for_these_energies": {"favours_the_defect": "most", "chemical_potentials_from_elements_at_0_K_eV": {"La": -4.42, "Ba": -2.64}, "in_equilibrium_with": ["elemental In", "solid LaInO₃ from the Materials Project", "solid La₂O₃ from the Materials Project"]}, "opposite_growth": {"chemical_potentials_from_elements_at_0_K_eV": {"La": -7.65, "Ba": -4.57}, "in_equilibrium_with": ["O₂ gas at 1000 K and 1 bar", "solid Ba₃In₂O₆ from the Materials Project"], "adds_to_formation_energy_eV": 1.29}}, "ground_state": {"method": "r²SCAN", "program": "our DFT code", "energy_above_hull_meV_per_atom": 0, "magnetic_order": "none"}, "notes_on_the_results": {"notes": ["Aligned by the mean electrostatic potential, HSE06's valence-band top lies 0.65 eV below r²SCAN's, and its conduction-band bottom 0.17 eV above r²SCAN's, whose gap is 3.27 eV with the supercell's settings. Unless it is said below, a deep level stays put while those edges move, so its depth changes by that edge's shift.", "The formation energies and levels are from single points in our DFT code with r²SCAN, at the same k-point, on the structures that VASP relaxed: the perfect cell's and the defect's at charges of +1, 0 and −1. The elements' energies are our DFT code's too, as the chemical potentials are. The structures, the spins, the orbitals that decide which states count and the band masses are VASP's. So are r²SCAN's own gap and band edges above.", "The level (+1/0) is shallow: no deeper state of its electron was found by a search that began in PBEsol, and a hydrogen-like model with a calculated band mass of 0.42 free-electron masses binds it by roughly 0.011 eV.", "At a charge of +1, it has 10 O at 2.41 to 3.35 Å, where Ba had 10 O at 2.76 to 3.22 Å.", "With the Fermi level at the valence-band top, the formation energy is 6.88 eV at a charge of −1. By these runs that charge is never stable, and in a larger cell the defect may not keep it.", "O₂ is taken as no richer than at 1000 K and 1 bar, and all else is at 0 K. With the Fermi level less than 1.90 eV above the valence-band top its energy is below zero, so it would form until it had pushed the Fermi level back.", "Only the nearest neighbours are listed, so longer bonds may be left out. HSE06 often makes so wide a gap too narrow, by a few tenths of an eV or, in the widest, by over 2 eV, so levels may lie further from one edge or both than is given, and one just inside the true gap may be missed. The edges' error also passes into the formation energies of charged states, and of those with a shallow or localised carrier."]}, "run_times": {"this_property": ["Our DFT code, r²SCAN single point (48 atoms, 16 k-points): 24 s on 4 vCPUs (AMD EPYC).", "Our DFT code, HSE06 single point with band energies (48 atoms, 16 k-points, bands at 1 k-point): 5.1 min on 32 vCPUs (AMD EPYC).", "Our DFT code, r²SCAN single point with band energies (48 atoms, 36 k-points, bands at 4 k-points): 16 s on 16 vCPUs (AMD EPYC).", "Our DFT code, r²SCAN DFPT Γ-point phonons, permittivity and Born charges with their ground state (48 atoms, 16 k-points, further k-points of its own for the field's response): 3.8 min on 16 vCPUs (AMD EPYC).", "pydefect, finite-size charge corrections, 15 runs: 2 to 4 s each on 4 vCPUs, summing to 39 s.", "Our DFT code, r²SCAN single point, 4 runs (96 atoms, 1 k-point): from 29 s to 72 s (spin-polarised) on 4 vCPUs (Intel Xeon), summing to 2.9 min.", "Its runs, timed or not, include those on the perfect crystal, and any on an element, but not those behind its hull of competing phases."]}}